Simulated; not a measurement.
{"formula": "Pr2Te4O11", "space_group": "C2/c", "property": "the gap in a hybrid made for molecules, with unscreened exchange at long range", "method": {"name": "a long-range corrected hybrid, starting from the crystal as relaxed in r²SCAN", "program": "dft", "settings": {"hybrid": "LC-wPBE"}, "run_in": "LC-ωPBE", "as_run": ["The DFT code calculated the crystal as relaxed in r²SCAN, with no atom moved, in LC-ωPBE, which has no exact exchange at short range and 100% at long range, on PBE."], "in_general": "CAM-B3LYP (Yanai et al., 2004) and LC-ωPBE (Vydrov and Scuseria, 2006) lack a crystal's screening. Spin–orbit coupling and zero-point motion are left out. Allowing for those, in our tests CAM-B3LYP's gaps were 1 to 3 eV too wide in semiconductors and main-group oxides, and LC-ωPBE's 4 to 5, reaching 5 and 7 with partly filled d shells. CAM-B3LYP was within about 1 eV in alkali halides and alkaline-earth fluorides. The DFT code gives the levels and the moments. Our own scripts find the band edges, taking levels between the k-mesh's points from a like hybrid of shorter range.", "caveats": ["The 4f electrons of Pr are held in the core, so these bands lack their levels, some of which may really lie inside a gap.", "Our PAW files hold the 4f electrons of Pr in the core, as those of a trivalent ion, so its 4f moments and levels are left out unless a method treats that shell by name."]}, "notes": ["The DFT code calculated the crystal as relaxed in r²SCAN, with no atom moved, in LC-ωPBE, which has no exact exchange at short range and 100% at long range, on PBE.", "The 4f electrons of Pr are held in the core, so these bands lack their levels, some of which may really lie inside a gap."], "values": {"band_gap_by_LC-ωPBE_in_eV": 9.83}, "structure": {"cell": {"a": 12.756, "b": 5.283, "c": 16.475, "beta": 105.44}, "sites": [["Pr", "8f", 0.1178, 0.2449, 0.0375], ["Te", "8f", 0.1184, 0.2261, 0.7011], ["Te", "8f", 0.1319, 0.2205, 0.3727], ["O", "4e", 0, 0.6522, 0.25], ["O", "8f", 0.0255, 0.0953, 0.6008], ["O", "8f", 0.0734, 0.3765, 0.4531], ["O", "8f", 0.1456, 0.45, 0.1716], ["O", "8f", 0.2073, 0.0389, 0.9421], ["O", "8f", 0.2515, 0.4312, 0.3727]], "relaxed_in": "r²SCAN", "starting_structure": "a measured one from the Crystallography Open Database"}, "notes_on_the_results": {"notes": ["Band gap (LC-ωPBE): 9.83 eV, indirect, from Γ to a point near k = (0, 0.4, 0). The least direct gap is 10.00 eV, at a point near k = (1, 0.34, 0). r²SCAN's own gap is 3.84 eV, from Γ to a point near k = (0, 0.57, 0), and its least direct gap is 4.04 eV. Here k is in the reciprocal axes of the conventional cell."]}, "run_times": {"this_calculation": ["LC-ωPBE single point (34 atoms, 15 k-points): 5.9 min on 16 vCPUs (Intel Xeon).", "The DFT code, double-range-separated hybrid single point with band energies (34 atoms, 15 k-points, bands at 10 k-points): 11 min on 16 vCPUs (Intel Xeon).", "Together these used 4.5 vCPU-hours."]}}